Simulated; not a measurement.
{"formula": "Na2SiO3", "space_group": "Cmc2_1", "property": "a structure, formation energy and energy above competing phases from up to four learned potentials", "method": {"name": "a look by learned potentials, starting from the crystal as relaxed in r²SCAN", "program": "UPET 0.3.1; MACE 0.3.16; ASE 3.30", "run_in": "the learned potential PET-MAD", "as_run": ["Learned potentials relaxed the crystal again, with its symmetry kept, so the structure and all values here come from their relaxations and not from DFT's. They give no moments and no gap. This is PET-MAD's structure."], "in_general": "Up to four learned potentials, and not DFT, relax the crystal, its elements and its likeliest competing phases: PET-MAD 1.6 and PET-OMATPES, which learned r²SCAN, and PET-OMat and MACE-MPA-0, which learned PBE. The first that suits it gives the values. None has dispersion or tells magnetic orders apart. For nine in ten dense, nonmagnetic crystals, volume was within 1% of r²SCAN's, and energy above competing phases within 25 meV per atom. ASE relaxes each structure, and our own scripts compare their energies. A gas is taken as a solid, with a fixed correction to r²SCAN's gas in the potentials that learned that functional."}, "notes": ["potential | learned from | space group | volume (Å³ per atom) | formation energy (eV per atom) | height above the lowest mixture (meV per atom)", "Fixed settings of the potentials' relaxations of a crystal and its competing phases, unless a run says otherwise: BFGS moves the atoms and the cell together, in steps of up to 0.15 Å, until the forces are under 0.003 eV/Å or ten energies in a row lie within 0.04 meV per atom. It stops after 300 steps, or fewer in a cell of over 20 atoms, and has then settled only if its energy moved by under 2 meV per atom in the last fifth of those steps."], "structure": {"cell": {"a": 10.514, "b": 6.064, "c": 4.795}, "sites": [["Na", "8b", 0.1654, 0.1616, 0], ["Si", "4a", 0, 0.3418, 0.4611], ["O", "4a", 0, 0.4138, 0.1223], ["O", "8b", 0.1299, 0.2116, 0.5179]], "relaxed_in": "r²SCAN", "starting_structure": "a measured one from the Crystallography Open Database"}, "values": {"volume_in_a_learned_potential_at_its_own_relaxed_structure_in_Å³_per_atom": 12.71, "formation_energy_in_a_learned_potential_at_its_own_relaxed_structures_in_eV_per_atom": -2.562, "energy_above_competing_phases_in_a_learned_potential_at_its_own_relaxed_structures_in_meV_per_atom": -46}, "notes_on_the_results": {"notes": ["Learned potentials relaxed the crystal again, with its symmetry kept, so the structure and all values here come from their relaxations and not from DFT's. They give no moments and no gap. This is PET-MAD's structure.", "Relaxed Na₂SiO₃: space group Cmc2_1, 12 atoms in the primitive cell, 12.71 Å³ per atom, 2.66 g/cm³", "{\"group\": \"Cmc2_1\", \"cell\": {\"a\": 10.502, \"b\": 6.052, \"c\": 4.801}, \"sites\": [[\"Na\", \"8b\", 0.1653, 0.1625, 0], [\"Si\", \"4a\", 0, 0.3411, 0.462], [\"O\", \"4a\", 0, 0.4144, 0.1241], [\"O\", \"8b\", 0.13, 0.2109, 0.5182]]}", "Neighbours: Na has 5 O at 2.28 to 2.53 Å [distorted NaO₅ trigonal bipyramid]. Si has 4 O (2 at 1.60, 1 at 1.67 and 1 at 1.68 Å) [SiO₄ tetrahedron, angles 102 to 117°]. O1 has 2 Si at 1.67 and 1.68 Å (133° apart) and 2 Na at 2.39 Å. O2 has 1 Si at 1.60 Å and 4 Na at 2.28 to 2.53 Å. The shortest Na–Si distance is 3.02 Å, Si–Si 3.08 Å and Na–Na 3.10 Å.", "PET-MAD | r²SCAN | Cmc2_1 | 12.71 | −2.562 | −46", "PET-OMATPES | r²SCAN | Cmc2_1 | 12.64 | −2.558 | −48", "PET-OMat | PBE | Cmc2_1 | 13.30 | −2.351 | −42", "MACE-MPA-0 | PBE | Cmc2_1 | 13.36 | −2.312 | −42", "Each potential's energies are on its own scale. It relaxed the elements too, and the listed phases that were likeliest to compete: 9 compounds of other formulas. In PET-MAD the energy above these competing phases is −46 meV per atom, which is the height above the mixture.", "In each potential, the lowest mixture is 62% Na₆Si₂O₇ (from the Materials Project, space group P-1) and 38% Na₂Si₂O₅ (from the Materials Project, space group P2_1/c), by atoms.", "Relaxing the crystal took 11 steps in PET-MAD, 13 steps in PET-OMATPES (from PET-MAD's result), 19 steps in PET-OMat and 19 steps in MACE-MPA-0."]}, "run_times": {"this_calculation": ["The learned potentials MACE-MPA-0, PET-MAD, PET-OMat and PET-OMATPES, relaxation in each, 15 runs: from 16 s (1 atom) to 2.5 min (120 atoms) on 4 vCPUs, summing to 14 min."]}}